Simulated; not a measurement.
{"formula": "ZnMnS2", "space_group": "P3m1", "property": "surface energy and band edges", "of": {"face": "(1 0 -1 1)", "terminations": ["half a plane of Zn, with S at 1.34 Å beneath it as cut", "half a plane of Zn, with Mn at 0.49 Å beneath it as cut"]}, "method": {"name": "r²SCAN on a slab", "program": "dft"}, "notes": ["The cut leaves half of one plane on each side, and a face that ends in a whole plane can have very different values.", "The cut breaks 7.2 Zn–S (2.34 to 2.35 Å) and 3.6 Mn–S (2.37 to 2.39 Å) bonds per nm², for the two new faces together.", "The slab's two sides differ, so its energy and stress are their means, and any pair of numbers is in the order of the terminations.", "The slab is bare and stoichiometric. A learned potential (PET-OMat) chose its cut.", "The remaining notes are on the crystal's structure and ground state.", "r²SCAN can choose the wrong magnetic order, or give one to a crystal that really has none."], "caution": "Some of these results are doubtful; see the notes after them.", "structure": {"cell": {"a": 3.851, "c": 6.393}, "sites": [["Zn", "1a", 0, 0, 0], ["Mn", "1b", "1/3", "2/3", 0.4988], ["S", "1a", 0, 0, 0.6338], ["S", "1b", "1/3", "2/3", 0.1204]], "relaxed_in": "r²SCAN", "starting_structure": "a calculated one from the Materials Project", "slab": {"atoms": 96, "thickness_A": 17.7, "surface_cell": {"a": 9.25, "b": 12.02, "gamma": 91.9}}}, "values": {"mean_surface_energy_J_per_m2": null, "ionisation_energy_eV": null, "electron_affinity_eV": null}, "ground_state": {"method": "r²SCAN", "program": "dft", "energy_above_hull_meV_per_atom": 17, "magnetic_order": "antiferromagnetic"}, "notes_on_the_results": {"notes": ["As cut, the slab has an electric field inside, from a polar cut or from charge that passes between its sides, and it wasn't relaxed. Another termination of this face needn't have one. Such a field tilts a slab's levels, and makes its energy depend on its thickness. So its figures are unreliable, and none is given as a value.", "The remaining notes are on the crystal's structure and ground state.", "A non-collinear magnetic order, of which none was calculated, is likely to be lower.", "In its magnetic order, a distortion strains the crystal by up to 0.2% and shifts atoms by up to 0.02 Å, which is averaged out in the structure that is given.", "Without a U, the gap in r²SCAN of a compound with moments on an open d shell can be several times too narrow."], "on_the_method": {"known_error": "None applies, since it gives no value."}}, "run_times": {"this_property": ["The learned potential PET-OMat, first guess at the structure, which DFT may not use (16 atoms): 10 s on 4 vCPUs (AMD EPYC).", "The learned potential PET-OMat, screening and relaxations of candidate slabs, 5 runs: from 35 s (at most 96 atoms, 1 face) to 8.4 min (at most 96 atoms, 11 faces) on 16 vCPUs (AMD EPYC), summing to 14 min.", "r²SCAN relaxation in a fixed cell, 6 runs (9 k-points, spin-polarised, cell with vacuum): from 30 s (32 atoms, 4 steps) to 71 s (48 atoms, 5 steps) on 16 vCPUs (AMD EPYC), summing to 4.4 min.", "r²SCAN single point, 17 runs (spin-polarised): from 9 s (16 atoms, 54 k-points) to 13 min (96 atoms, 30 k-points, cell with vacuum) on 16 vCPUs (AMD EPYC), summing to 31 min.", "r²SCAN single point, 4 runs (spin-polarised): from 18 s (16 atoms, 36 k-points) to 39 s (32 atoms, 4 k-points, cell with vacuum) on 4 vCPUs (AMD EPYC), summing to 1.8 min.", "r²SCAN single point with band energies, 3 runs (48 atoms, 12 k-points, bands at 20 k-points, spin-polarised, cell with vacuum): 1.7 to 1.9 min each on 16 vCPUs (AMD EPYC), summing to 5.3 min.", "r²SCAN single point with band energies (16 atoms, 24 k-points, bands at 1 k-point, spin-polarised): 16 s on 4 vCPUs (AMD EPYC).", "HSE06 single point with band energies (16 atoms, 24 k-points, bands at 2 k-points, spin-polarised): 63 s on 16 vCPUs (AMD EPYC).", "HSE06 single point, 3 runs (32 atoms, 4 k-points, spin-polarised, cell with vacuum): 39 to 60 s each on 16 vCPUs (AMD EPYC), summing to 2.6 min.", "Together these used 16 vCPU-hours.", "These runs were for 6 cuts of its faces together."]}}